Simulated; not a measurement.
{"formula": "LiSrP", "space_group": "P-6m2", "property": "refractive index and optical absorption", "method": {"name": "r²SCAN by independent particles, moved to HSE06's gap, without excitons, local fields, phonons or spin–orbit coupling", "program": "dft", "known_error": "In our tests on 54 crystals with direct gaps over 1.2 eV, it missed the refractive index measured below the gap by 3% on average, while Abbe numbers were about a quarter too high, and absorption near the edge was often only half the measured."}, "notes": ["The onsets share the error of HSE06's gap. In our tests on 150 semiconductors to which it gave 1 to 4 eV, HSE06 missed the measured gap by 0.3 eV on average, and was up to about 1 eV too narrow in ionic ones.", "The remaining notes are on the crystal's structure and ground state.", "A real form can lie above another if it is made at high pressure or temperature. DFT can also misrank two forms, as r²SCAN puts rutile above anatase, and hcp Co above bcc.", "The gap in r²SCAN is typically 20 to 30% too narrow, by our tests."], "caution": "Some of these results are doubtful; see the notes after them.", "structure": {"cell": {"a": 4.283, "c": 4.25}, "sites": [["Li", "1a", 0, 0, 0], ["Sr", "1d", "1/3", "2/3", 0.5], ["P", "1e", "2/3", "1/3", 0]], "relaxed_in": "r²SCAN", "starting_structure": "a calculated one from the Materials Project"}, "values": {"refractive_index_at_long_wavelengths": 2.69, "electronic_permittivity": 7.23, "refractive_index_at_589_nm": 3.19, "refractive_index_at_589_nm_by_polarisation": {"across c": 3.04, "along c": 3.52}, "birefringence_at_long_wavelengths": 0.237, "birefringence_at_589_nm": 0.486, "abbe_number": null, "onset_of_direct_absorption_at_1_per_μm_eV": 1.77, "onset_above_band_gap_eV": 0.34, "onset_of_direct_absorption_at_10_per_μm_eV": 2.42, "direct_absorption_at_589_nm_per_μm": 5.9, "efficiency_of_an_ideal_solar_cell_0.5_μm_thick_by_direct_absorption_percent": 20.9}, "ground_state": {"method": "r²SCAN", "program": "dft", "energy_above_hull_meV_per_atom": 89, "magnetic_order": "none"}, "notes_on_the_results": {"notes": ["Every transition is moved up by 0.25 eV, which makes the least direct gap 1.76 eV, as in HSE06. The band gap in HSE06 is 1.43 eV, and without phonons nothing is absorbed between the two.", "The transition across r²SCAN's least direct gap, at Γ, is allowed: its Kane energy 2|p|²/m is 4.83 eV, as a mean over polarisations (0.00 across c and 14 along c).", "Some polarisation reaches 1 per μm at 1.76 eV, and at 2.45 eV all of them do, a spread of 0.70 eV. By axis, it is first reached at 2.45 eV across c and 1.76 eV along c.", "Up to 9 eV, the mean ε₂, smoothed by 0.1 eV, has peaks of 12 at 3.1 eV, 11 at 5.2 eV and 2.8 at 8.4 eV.", "Light of 589 nm lies above the direct gap, so the index there is the real part of a complex one, which we haven't tested and which can change fast with the wavelength. The mean index rises by 0.1354 from 656 to 486 nm, for an Abbe number of 16.2, which doesn't count, since the crystal absorbs at or near those wavelengths.", "Sunlight (AM1.5G) offers 31.6 mA/cm² above the band gap of 1.43 eV, of which a film 500 nm thick on a mirror, with no reflection at its front, absorbs 20.2 by direct transitions. With only the radiative loss of a perfect absorber with that gap, a film's efficiency would be 20.9%. With so indirect a gap a real film also absorbs with a phonon's help, as silicon does, and could be far more efficient.", "The remaining notes are on the crystal's structure and ground state.", "The crystal lies 89 meV per atom above another structure of this formula, one from the Materials Project in space group P6_3/mmc."]}, "run_times": {"this_property": ["HSE06 single point with band energies (3 atoms, 7×7×7 k-mesh, bands at 5 k-points): 11 s on 16 vCPUs (AMD EPYC).", "r²SCAN single point with independent-particle optics (3 atoms, 7×7×7 k-mesh, 28 bands, k·p interpolation between the k-points): 15 s on 4 vCPUs (AMD EPYC).", "r²SCAN single point with independent-particle optics (3 atoms, 7×7×7 k-mesh, 1 k-point for the optics, 11 empty bands): 5 s on 4 vCPUs (AMD EPYC).", "Together these used 4.3 vCPU-minutes."]}}